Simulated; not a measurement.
{"property": "how strain changes a hop's barrier", "host": "wurtzite ZnO", "formula": "ZnO", "defect": "an interstitial N", "symbol": "N_i", "method": "Plane-wave PAW DFT, in a supercell of 140 sites with one k-point away from Γ, Gaussian smearing of 0.01 eV and no symmetry, at 0 K and without vibrations, dispersion or spin–orbit coupling. The starts are the lowest form and the highest saddle of the lowest path for long-range travel that a search with elastic bands had found in r²SCAN, without strain and with an older build. r²SCAN relaxed the atoms to 0.005 eV/Å without strain, and to 0.01 at each strain of the series. The saddle, to twice those forces, came from a minimum-mode search that tested its curvature and order once but not its ends, and was mostly followed by relaxations across that mode and our own Newton steps along it. HSE06 and PBEsol each moved the atoms again, without strain. Each method has its own lattice and elastic constants, and its cutoff's middle is 570 eV in r²SCAN, 510 eV in HSE06 and 510 eV in PBEsol. Each relaxed cell was searched for lower electronic states, with an open shell's net spin held. A strained one starts from the unstrained structure and magnetic order, so another form may come lower under strain. Dipoles come from the stress less the perfect supercell's, averaged over the defect's own symmetry. Charged formation energies have Kumagai and Oba's correction, with r²SCAN's static permittivity and its slope in the strain. Their dipoles take the band edge's own slope, in place of the program's estimated offset. A barrier is a plain difference of energies.", "known_error": "This kind missed its check against measurements. The main methods missed five measured migration volumes, all small, by 93% of their mean size on average. Only one was in a host with a gap, germanium, where r²SCAN has the right sign but over twice the size. No saddle's anisotropy was checked. A migration volume can depend on the supercell's size, mostly in oxides and Ge. In r²SCAN a larger supercell changed 13 of 77 migration volumes by over 10% and 0.5 Å³, with a median of 19% among those. Ten of them were among the 32 in oxides, and two among the five in Ge.", "definitions": "Strain and stress are positive in tension. The conventional cell's a lies along x and its b in the plane of x and y, and tensors are listed as xx, yy, zz, yz, xz and xy. The elastic dipole is minus the formation energy's slope in the strain, with the atoms' chemical potentials fixed. The relaxation volume is that energy's slope in the pressure, where 1 Å³ is 6.24 meV/GPa. It's the crystal's change of volume at a fixed number of sites. An atom's listed neighbours are only its nearest, and may leave out bonds that are over about a tenth longer. A charged defect's values depend on where its electrons go, and have the Fermi level tied to the valence band's top unless they name the conduction band. Where a strain splits either edge, dipoles and slopes take its mean. The barrier is the saddle's energy over the lowest form's, which needn't lie beside it, and leaves out the defect's formation. The migration dipole is the saddle's less the mean over the lowest form's orientations, and a positive migration volume means that pressure raises the barrier. Under biaxial strain the crystal is a film on the named plane with a free face, and under uniaxial stress a bar along the named direction with free sides, both by linear elasticity. Slopes are for the printed orientation under each equivalent plane or direction. The series takes at each sign the one that lowers the energy most, as if the defect could turn, and does so for the form and the saddle separately, so it gives the easiest copy of this hop, which needn't be enough for long-range travel. The barrier's slopes hold only while a strain splits the lowest form's orientations by less than kT.", "notes": ["Another path's top lay within 0.15 eV of this saddle, and could come lower under strain.", "This charge needn't be the stable one at a given Fermi level.", "All the methods share a supercell and k-point that needn't have the host's symmetry. Where an unpaired electron has nearly equal orbitals to choose from, that can pick one or turn the dipole."], "host_crystal": {"space_group": "P6_3mc", "a_b_c_Å": {"r²SCAN": [3.236, 3.236, 5.211], "HSE06": [3.249, 3.249, 5.221], "PBEsol": [3.23, 3.23, 5.213]}, "volume_per_atom_Å3": {"r²SCAN": 11.81, "HSE06": 11.94, "PBEsol": 11.77}, "bulk_modulus_GPa": {"r²SCAN": 150, "HSE06": 145, "PBEsol": 145}, "elastic_constants_in_r²SCAN_GPa": {"C11": 210, "C12": 130, "C13": 113, "C33": 222, "C44": 38, "C66": 40}, "band_gap_eV": {"r²SCAN": 1.26, "HSE06": 2.52, "PBEsol": 0.72}, "gap_under_pressure_meV_per_GPa": {"r²SCAN": 10.3, "HSE06": 16.1, "PBEsol": 9.9}}, "lowest_form": {"charge": 1, "net_spin_μB": 2, "structure_in_r²SCAN": {"point_group_within_0.04_Å": "m", "in_words": "One N has 1 O at 1.26 Å and 2 Zn at 2.05 Å, and lies 0.57 Å from a site of O, which in the perfect crystal has 4 neighbours at a mean 1.97 Å. One O has 1 N at 1.26 Å, and lies 0.69 Å from a site of O, which in the perfect crystal has 4 neighbours at a mean 1.97 Å. The host's other largest moves are Zn by 0.50 Å, Zn by 0.44 Å, Zn by 0.37 Å and Zn by 0.37 Å. The largest moments, in μB, are 1.00 on N and 0.57 on O.", "nearest_atoms_Å": ["O 0.44 0.26 -0.36", "N -0.44 -0.26 0.36", "Zn -0.08 -2.23 0.82", "Zn -1.96 1.04 0.83", "Zn 1.96 1.14 0.78", "Zn 0.03 0.01 -2.42"]}, "Bader_charges_and_volumes_in_r²SCAN": "N -0.18 e and 11.3 Å³; O -0.65 e and 11.2 Å³; the perfect host's O -1.29 e and 13.1 Å³; the perfect host's Zn +1.29 e and 10.5 Å³", "elastic_dipole_eV": {"r²SCAN": [14.7, 13.6, 13.0, -0.5, -0.9, 1.0], "HSE06": [14.8, 13.6, 12.8, -0.6, -1.0, 1.0], "PBEsol": [14.0, 12.9, 12.2, -0.5, -0.9, 1.0]}, "relaxation_volume_Å3": {"r²SCAN": 14.7, "HSE06": 15.1, "PBEsol": 14.3}, "relaxation_volume_with_the_Fermi_level_at_the_conduction_band_Å3": {"r²SCAN": 16.3, "HSE06": 17.7, "PBEsol": 15.9}}, "saddle": {"charge": 1, "net_spin_μB": 2, "structure_in_r²SCAN": {"point_group_within_0.04_Å": "m", "in_words": "One N lies between the sites, with 2 O at 1.80 Å and 1 Zn at 1.99 Å. The host's other largest moves are Zn by 0.31 Å. The largest moments, in μB, are 1.05 on N, 0.28 on O and 0.28 on O.", "nearest_atoms_Å": ["N 0.00 0.00 0.00", "O 1.73 0.34 0.37", "O -1.73 0.34 0.38", "Zn 0.00 1.57 1.22"]}, "Bader_charges_and_volumes_in_r²SCAN": "N -0.27 e and 9.9 Å³", "elastic_dipole_eV": {"r²SCAN": [8.7, 12.1, 10.2, -0.6, 0.0, 0.0], "HSE06": [8.2, 12.3, 10.4, -0.6, 0.0, 0.0], "PBEsol": [8.0, 11.4, 9.3, -0.4, 0.0, 0.0]}, "relaxation_volume_Å3": {"r²SCAN": 11.1, "HSE06": 11.4, "PBEsol": 10.5}, "relaxation_volume_with_the_Fermi_level_at_the_conduction_band_Å3": {"r²SCAN": 12.7, "HSE06": 14.0, "PBEsol": 12.1}}, "hop": {"largest_moves_between_its_ends": "N by (-2.4, 0.0, 0.0) Å", "barrier_eV": {"r²SCAN": 2.77, "HSE06": 3.21, "PBEsol": 2.62}, "migration_dipole_eV": {"r²SCAN": [-5.4, -2.0, -2.7, -0.6, 0.0, 0.0], "HSE06": [-6.0, -1.9, -2.4, -0.6, 0.0, 0.0], "PBEsol": [-5.4, -2.1, -2.9, -0.4, 0.0, 0.0]}, "migration_volume_Å3": {"r²SCAN": -3.6, "HSE06": -3.7, "PBEsol": -3.8}, "slopes_of_the_barrier": {"meV_per_%_of_biaxial_strain": {"(0 0 1)": {"r²SCAN": 47, "HSE06": 56, "PBEsol": 46}}, "meV_per_%_of_strain_under_uniaxial_stress": {"[1 0 0]": {"r²SCAN": 37, "HSE06": 45, "PBEsol": 37}, "[1 1 0], [0 1 0]": {"r²SCAN": 0, "HSE06": 1, "PBEsol": 0}}}, "classical_rates_with_an_assumed_prefactor_of_1e13_per_s": {"at_400_°C": {"log10_of_hops_per_s": {"r²SCAN": -7.7, "HSE06": -11.0, "PBEsol": -6.6}, "factor_at_1_GPa_of_pressure": {"r²SCAN": 1.5, "HSE06": 1.5, "PBEsol": 1.5}, "range_of_the_methods_in_decades": 4.4}}}, "agreement_of_the_methods": "Each of the defect's volumes and slopes has 3 methods. Of the 7 that aren't close to zero, they agree on every sign, and their range is a median 10% of the largest size.", "series_in_r²SCAN": {"hydrostatic_pressure": {"volume_change_%": [-1.5, 0.0, 1.5], "pressure_GPa": [2.33, 0.0, -2.17], "lowest_form": {"mean_distance_from_N_to_its_1_nearest_O_Å": [1.257, 1.258, 1.258]}, "saddle": {"mean_distance_from_N_to_its_2_nearest_O_Å": [1.802, 1.803, 1.804]}, "barrier_eV": [2.715, 2.767, 2.816]}, "biaxial_strain_on_(0 0 1)": {"strain_%": [-2.0, -1.0, 0.0, 1.0, 2.0], "stress_GPa": [-4.6, -2.27, 0.0, 2.19, 4.27], "volume_change_per_unit_strain": 0.98, "lowest_form": {"mean_distance_from_N_to_its_1_nearest_O_Å": [1.257, 1.257, 1.258, 1.258, 1.258]}, "saddle": {"mean_distance_from_N_to_its_2_nearest_O_Å": [1.791, 1.797, 1.803, 1.808, 1.813]}, "barrier_eV": [2.676, 2.72, 2.767, 2.814, 2.862]}, "uniaxial_stress_along_[1 0 0]_unless_another_is_named": {"strain_%": [-1.0, 0.0, 1.0], "stress_GPa": [-1.21, 0.0, 1.18], "volume_change_per_unit_strain": 0.26, "lowest_form": {"direction": ["[0 1 0]", null, "[1 0 0]"], "mean_distance_from_N_to_its_1_nearest_O_Å": [1.257, 1.258, 1.257]}, "saddle": {"direction": ["[1 0 0]", null, "[1 1 0]"], "mean_distance_from_N_to_its_2_nearest_O_Å": [1.796, 1.803, 1.802]}, "barrier_eV": [2.747, 2.767, 2.774]}}, "run_times": ["r²SCAN relaxation and search for lower states of the perfect supercell, in the DFT code (140 atoms): 112 s on 8 vCPUs (AMD EPYC).", "r²SCAN relaxation and search for lower states, in the DFT code (141 atoms): 299 s on 8 vCPUs (AMD EPYC).", "r²SCAN relaxations and searches for lower states under strain of the perfect supercell, in the DFT code, 5 runs (140 atoms): 156 to 310 s each on 8 vCPUs (AMD EPYC).", "r²SCAN relaxations and searches for lower states under strain, in the DFT code (141 atoms): 1,793 s on 8 vCPUs (AMD EPYC).", "r²SCAN saddle search and search for lower states, in the DFT code (141 atoms): 1,726 s on 8 vCPUs (AMD EPYC).", "r²SCAN saddle searches and searches for lower states under strain, in the DFT code (141 atoms): 2,226 s on 8 vCPUs (AMD EPYC).", "HSE06 relaxation and search for lower states of the perfect supercell, in the DFT code (140 atoms): 24 s on one H200.", "HSE06 relaxation and search for lower states, in the DFT code (141 atoms): 30 s on one H100.", "HSE06 saddle search and search for lower states, in the DFT code (141 atoms): 29 s on one H200.", "PBEsol relaxation and search for lower states of the perfect supercell, in the DFT code (140 atoms): 54 s on 8 vCPUs (AMD EPYC).", "PBEsol relaxation and search for lower states, in the DFT code (141 atoms): 148 s on 8 vCPUs (AMD EPYC).", "PBEsol saddle search and search for lower states, in the DFT code (141 atoms): 174 s on 8 vCPUs (AMD EPYC)."]}